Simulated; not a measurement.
{"formula": "Ba2YbAmO6", "space_group": "C2/m", "property": "electric field gradients and quadrupole couplings", "method": {"name": "r²SCAN", "program": "dft", "known_error": "In our tests on 74 crystals, none a known magnet or with a U, 83 quadrupole couplings lay typically 10% from the measured ones, but small ones can be far off, and in four salts with nearly degenerate d orbitals Fe's Mössbauer splittings were mostly 1.6 to 3 times too large."}, "notes": ["The gradients are for atoms at rest. Vzz is the tensor's principal value of largest size. A coupling is the size of eQVzz/h, for the isotope's tabulated quadrupole moment Q (Stone, IAEA, INDC(NDS)-0833, 2021). A site's number counts its element's sites in the structure's order.", "Spin–orbit coupling is left out, which can move the gradients at and beside Yb and Am. In our tests it moved some heavy elements' by next to nothing, and Bi's in Bi₂Se₃ by over half.", "The gradients are those of the magnetic state, whose order, uneven filling of the orbitals or slight distortion can give a site a gradient or an asymmetry that the structure's symmetry forbids. Where it makes a site's atoms differ, the largest is given. An NQR line leaves out the hyperfine field of that order, which would split it.", "The remaining notes are on the crystal's structure and ground state.", "Nearly all the compounds of Am from which the hull is built are copies of like elements' compounds, so a missing competing phase is likelier than usual.", "r²SCAN binds trivalent Yb too weakly, by about 0.6 eV for each Yb atom beyond its usual error, and divalent YbCl₂ by 0.4, in our tests against measurement. It also puts Yb's filled 4f levels too high, which narrows the gap of a compound of divalent Yb or closes it.", "A partly filled 5f shell has several states in r²SCAN, and a calculation can end in one that is up to 0.1 eV per atom above the lowest, with another gap and another ranking of the magnetic orders. In our tests against measurement, r²SCAN bound trivalent americium too weakly, by about 0.8 eV for each Am atom, and tetravalent by 0.4. So it can make americium divalent where it really isn't.", "The ground state's moments on americium are the spins alone, without the orbital moments that spin–orbit coupling brings. In trivalent americium, the usual kind, the orbital moment cancels the spin, so americium may really have no moment.", "r²SCAN puts the filled 5f levels of americium too high and the empty ones too low, so the real gap may be much wider than r²SCAN's, as it was by 1.5 to 2 eV in our tests of three dioxides.", "With spin–orbit coupling a gap in r²SCAN is usually too narrow, so it needn't be nearer the real one than the gap without.", "r²SCAN can choose the wrong magnetic order, or give one to a crystal that really has none."], "caution": "The crystal's structure or ground state is in some doubt; see the notes after the results.", "values": {"sites": {"Ba": {"Vzz_1e21_V_per_m2": -4.34, "asymmetry": 0.6, "isotope": "137Ba", "quadrupole_coupling_size_MHz": 24.8, "highest_NQR_line_MHz": 13.1}, "Yb": {"Vzz_1e21_V_per_m2": null}, "Am": {"Vzz_1e21_V_per_m2": null}, "O1": {"Vzz_1e21_V_per_m2": 2.75, "asymmetry": 0.15, "Vzz_axis": "towards a neighbouring Am", "isotope": "17O", "quadrupole_coupling_size_MHz": 1.7, "highest_NQR_line_MHz": 0.509}, "O2": {"Vzz_1e21_V_per_m2": 2.84, "asymmetry": 0.1, "Vzz_axis": "towards a neighbouring Am", "isotope": "17O", "quadrupole_coupling_size_MHz": 1.76, "highest_NQR_line_MHz": 0.525}}}, "structure": {"cell": {"a": 10.504, "b": 6.073, "c": 6.104, "beta": 125.37}, "sites": [["Ba", "4i", 0.25, 0, 0.7461], ["Yb", "2a", 0, 0, 0], ["Am", "2d", 0, 0.5, 0.5], ["O", "4i", 0.2546, 0, 0.1979], ["O", "8j", 0.031, 0.2543, 0.2855]], "relaxed_in": "r²SCAN", "starting_structure": "a guess, made by putting other elements into another crystal's structure, with its cell estimated from like compounds, by learned potentials and a fit to DFT's volumes"}, "ground_state": {"method": "r²SCAN", "program": "dft", "energy_above_hull_meV_per_atom": 0, "magnetic_order": "antiferromagnetic"}, "notes_on_the_results": {"notes": ["In 10²¹ V/m², Vzz comes out as −3.23 (asymmetry 0.24) at Yb and −6.2 (asymmetry 0.77) at Am. That isn't given as a value, since the f shell may be partly filled, and this calculation can't be relied on for which of its orbitals are filled.", "By Löwdin's projections, O1's p orbital along the axis of Vzz holds 1.56 electrons, and the two across it 1.65 each on average; O2's p orbital along the axis of Vzz holds 1.55 electrons, and the two across it 1.66 each on average. These counts move charge from anions to cations, so they compare only between sites with like neighbours, and to about 0.03 electron. In our tests an imbalance of under 0.2 electron followed the gradient poorly.", "The remaining notes are on the crystal's structure and ground state.", "The crystal's relaxation began in space group P2_1/c with 20 atoms in the primitive cell, and ended within 0.03 Å of the higher symmetry of space group C2/m.", "One compound that might be among its lowest competing phases, Yb₁₅AmO₂₄ (structure by analogy, space group C2, with 40 atoms in its primitive cell), went uncalculated, so the energy above the hull may be too low."]}, "run_times": {"this_property": ["r²SCAN single point with electric field gradients (40 atoms, 54 k-points, spin-polarised): 4.3 min on 16 vCPUs (Intel Xeon).", "r²SCAN single point (40 atoms, 54 k-points, spin-polarised): 4.5 min on 16 vCPUs (Intel Xeon).", "Together these used 2.3 vCPU-hours."]}}